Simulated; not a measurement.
{"formula": "Am5V2O12", "space_group": "C2/m", "property": "electric field gradients and quadrupole couplings", "method": {"name": "r²SCAN+U (U = 1 eV on V)", "program": "dft", "known_error": "In our tests on 74 crystals, none a known magnet or with a U, 83 quadrupole couplings lay typically 10% from the measured ones, but small ones can be far off, and in four salts with nearly degenerate d orbitals Fe's Mössbauer splittings were mostly 1.6 to 3 times too large."}, "notes": ["The gradients are for atoms at rest. Vzz is the tensor's principal value of largest size. A coupling is the size of eQVzz/h, for the isotope's tabulated quadrupole moment Q (Stone, IAEA, INDC(NDS)-0833, 2021). A site's number counts its element's sites in the structure's order.", "Spin–orbit coupling is left out, which can move the gradients at and beside Am. In our tests it moved some heavy elements' by next to nothing, and Bi's in Bi₂Se₃ by over half.", "The remaining notes are on the crystal's structure and ground state.", "Nearly all the compounds of Am from which the hull is built are copies of like elements' compounds, so a missing competing phase is likelier than usual.", "A partly filled 5f shell has several states in r²SCAN, and a calculation can end in one that is up to 0.1 eV per atom above the lowest, with another gap and another ranking of the magnetic orders. In our tests against measurement, r²SCAN bound trivalent americium too weakly, by about 0.8 eV for each Am atom, and tetravalent by 0.4. So it can make americium divalent where it really isn't.", "The ground state's moments on americium are the spins alone, without the orbital moments that spin–orbit coupling brings. In trivalent americium, the usual kind, the orbital moment cancels the spin, so americium may really have no moment.", "r²SCAN puts the filled 5f levels of americium too high and the empty ones too low, which can close a gap, and then makes its magnetic order unreliable.", "r²SCAN+U can choose the wrong magnetic order, or give one to a crystal that really has none."], "caution": "Some of these results are doubtful; see the notes after them.", "values": {"sites": {"Am1": {"Vzz_1e21_V_per_m2": null}, "Am2": {"Vzz_1e21_V_per_m2": null}, "Am3": {"Vzz_1e21_V_per_m2": null}, "V": {"Vzz_1e21_V_per_m2": 4.86, "asymmetry": 0.01, "Vzz_axis": "towards a neighbouring O", "isotope": "51V", "quadrupole_coupling_size_MHz": 6.11, "highest_NQR_line_MHz": 1.31}, "O1": {"Vzz_1e21_V_per_m2": 0.98, "asymmetry": 0.91, "isotope": "17O", "quadrupole_coupling_size_MHz": 0.606, "highest_NQR_line_MHz": 0.163}, "O2": {"Vzz_1e21_V_per_m2": 2.72, "asymmetry": 0.09, "isotope": "17O", "quadrupole_coupling_size_MHz": 1.68, "highest_NQR_line_MHz": 0.504}, "O3": {"Vzz_1e21_V_per_m2": 1.82, "asymmetry": 0.58, "isotope": "17O", "quadrupole_coupling_size_MHz": 1.12, "highest_NQR_line_MHz": 0.319}, "O4": {"Vzz_1e21_V_per_m2": -1.78, "asymmetry": 0.3, "isotope": "17O", "quadrupole_coupling_size_MHz": 1.1, "highest_NQR_line_MHz": 0.325}}}, "structure": {"cell": {"a": 12.408, "b": 5.866, "c": 7.476, "beta": 107.4}, "sites": [["Am", "2a", 0, 0, 0], ["Am", "4i", 0.3136, 0, 0.1479], ["Am", "4i", 0.3127, 0, 0.6652], ["V", "4h", 0, 0.2326, 0.5], ["O", "4i", 0.0004, 0, 0.6796], ["O", "4i", 0.4993, 0, 0.6799], ["O", "8j", 0.1547, 0.2504, 0.0771], ["O", "8j", 0.1582, 0.2643, 0.579]], "relaxed_in": "r²SCAN+U (U = 1 eV on V)", "starting_structure": "a guess, made by putting other elements into another crystal's structure, with its cell estimated from like compounds, by learned potentials and a fit to DFT's volumes"}, "ground_state": {"method": "r²SCAN+U", "program": "dft", "energy_above_hull_meV_per_atom": 13, "magnetic_order": "ferrimagnetic", "kind_of_order_is_decided_in_this_method": false}, "notes_on_the_results": {"notes": ["In 10²¹ V/m², Vzz comes out as +33.8 (asymmetry 0.34) at Am1, −12.4 (asymmetry 0.39) at Am2 and −12.4 (asymmetry 0.33) at Am3. That isn't given as a value, since the f shell may be partly filled, and this calculation can't be relied on for which of its orbitals are filled.", "Among the atoms of V, Vzz lies along 2 different directions.", "By Löwdin's projections, V's d orbitals hold 3.18 electrons, and dxy + dx²−y² − (dxz + dyz)/2 − dz² is +0.59, with z along the axis of Vzz. These counts move charge from anions to cations, so they compare only between sites with like neighbours, and to about 0.03 electron. A positive imbalance makes Vzz more positive, but uneven p orbitals, which aren't counted, often outweigh it.", "At O1, O2, O3 and O4, a coarser mesh of k-points may change the gradient by up to a quarter, or by 0.04 × 10²¹ V/m² where it is small.", "The gradients are those of the magnetic state, whose order, uneven filling of the orbitals or slight distortion can give a site a gradient or an asymmetry that the structure's symmetry forbids. Where it makes a site's atoms differ, the largest is given. Vzz runs from +4.21 to +4.86 at V. An NQR line leaves out the hyperfine field of that order, which would split it.", "Where the asymmetry is near 1, Vzz's sign and axis say little.", "The remaining notes are on the crystal's structure and ground state.", "The magnetic order is undecided, since the lowest states are too close to rank with confidence.", "The electrons with a U may settle in several states, and this is the lowest that a search found in this cell.", "The crystal comes out as a metal with its U, which suits insulators: a U favours moments, and an order of charges or orbitals that would open a gap can be missed.", "Spin–orbit coupling takes the ground state's density of states at the Fermi level from 0.46 to 0.59 per eV per atom."]}, "run_times": {"this_property": ["r²SCAN+U single point with electric field gradients, 2 runs (19 atoms, spin-polarised): 2.9 min (384 k-points) and 9.2 min (784 k-points) on 16 vCPUs (Intel Xeon).", "r²SCAN+U single point (19 atoms, 384 k-points, spin-polarised): 5.7 min on 16 vCPUs (Intel Xeon).", "Together these used 4.7 vCPU-hours."]}}